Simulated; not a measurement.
{"formula": "LiH2At", "space_group": "Cmcm", "property": "effective masses", "method": {"name": "r²SCAN+rVV10 without spin–orbit coupling or phonons, as the bare bands' conductivity masses, averaged over each edge's carriers at 300 K", "program": "The DFT code and BoltzTraP2 26.3.1", "known_error": "Without spin–orbit coupling, masses in compounds of Tl, Pb, Bi, Po or At can be far off, and in our tests on two lead chalcogenides were about four times the measured ones or more."}, "notes": ["The layers lie in the ac plane.", "A carrier's mass is the harmonic mean over directions.", "The distance to the next band is the least at one k-point, among the states within 0.1 eV of the edge.", "Spin–orbit coupling on its heavy atoms can change the masses markedly.", "Coordinates of k are in the reciprocal axes of the conventional cell.", "The remaining notes are on the crystal's structure and ground state.", "Nearly all the compounds of At from which the hull is built are copies of like elements' compounds, so a missing competing phase is likelier than usual.", "Spin–orbit coupling, left out unless a result names it, is strong in At. In our r²SCAN tests it raised four astatides' formation energies by 0.2 eV per At atom, lowered KAtF₄'s by as much, and narrowed the astatides' gaps by up to 0.9 eV.", "The gap in r²SCAN+rVV10 is typically 20 to 30% too narrow, by our tests.", "With spin–orbit coupling a gap in r²SCAN+rVV10 is usually too narrow, so it needn't be nearer the real one than the gap without."], "caution": "Some of these results are doubtful; see the notes after them.", "structure": {"cell": {"a": 4.82, "b": 14.055, "c": 4.976}, "sites": [["Li", "4c", 0, 0.245, 0.25], ["H", "8f", 0, 0.4396, 0.6751], ["At", "4c", 0, 0.8579, 0.25]], "relaxed_in": "r²SCAN+rVV10", "starting_structure": "a guess, made by putting other elements into another crystal's structure, with its cell estimated from like compounds, by learned potentials and a fit to DFT's volumes"}, "values": {"electron_mass_mₑ": 0.5, "electron_masses_by_direction_mₑ": {"along a": 0.28, "along c": 0.69, "along b": 1.0}, "electron_mass_within_layers_mₑ": 0.4, "electron_density_of_states_mass_mₑ": 0.9, "effective_density_of_conduction_states_at_300_K_per_cm3": 2.1e+19, "conduction_bottom_at": "near k = (0, 1, 0.33)", "distance_to_the_next_conduction_band_eV": 0.41, "hole_mass_mₑ": 1.5, "hole_masses_by_direction_mₑ": {"along b": 0.94, "along c": 1.9, "along a": 2.8}, "hole_mass_within_layers_mₑ": 2.2, "hole_density_of_states_mass_mₑ": 2.4, "effective_density_of_valence_states_at_300_K_per_cm3": 9.2e+19, "valence_top_at": "near k = (0.17, 0, 0)", "distance_to_the_next_valence_band_eV": 0.2}, "ground_state": {"method": "r²SCAN+rVV10", "program": "dft", "energy_above_hull_meV_per_atom": 18, "magnetic_order": "none"}, "notes_on_the_results": {"notes": ["With spin–orbit coupling the valence top is at Γ, so the holes' masses may differ from these."]}, "run_times": {"this_property": ["r²SCAN+rVV10 single point with band energies, 2 runs (8 atoms, 75 k-points): 18 s (bands at 1 k-point) and 23 s (bands at 62 k-points) on 4 vCPUs (Intel Xeon).", "r²SCAN+rVV10 single point with band energies, 5 runs (8 atoms, 75 k-points): from 6 s to 13 s (both of those: bands at 320 k-points) on 16 vCPUs, summing to 47 s.", "BoltzTraP2, band interpolation and Boltzmann transport (8 atoms, 5 bands, 812 irreducible k-points): 25 s on 4 vCPUs (AMD EPYC).", "Together these used 17 vCPU-minutes."]}}